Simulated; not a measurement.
{"material": "amorphous SiO₂/largely crystalline HfO₂ with an oxide layer of 75% Mo and 25% V", "family": "dipole layers between amorphous silica and largely crystalline hafnia", "design": {"dopant": "V", "codopant": "Mo", "share": 75}, "added_cations_1e14_per_cm2": {"Mo": 5.44, "V": 1.81}, "method": "Learned potentials made this structure. NEP89 quenched the two films, and PET-MAD relaxed them, and then, with every mass set to 25 u, melted the middle of the stack at 5000 K, held it at 3200 K for 4.5 ps, cooled it to 1400 K in 9 ps and then to 100 K, and relaxed it. r²SCAN at 500 eV (PAW, Γ point, dipole correction) then relaxed it for up to 12 steps, towards 0.12 eV/Å. Atoms tagged 0 stayed where the potentials put them, and those tagged 2 moved as one body. The undoped stacks' and crystalline oxides' values were calculated beforehand in the DFT code, with the same PAW files. A threshold shift is the vacuum step of a blank, which is the same stack with a layer of HfO₂, less this stack's.", "check_against_measurements": "This method missed its check: for six elements, differences between mean shifts were 0.32 V off, where 0.25 was allowed and predicting no change gives 0.44. That supports a large change's direction, and not its size. The other quantities are unchecked. No measured shift was compared for Mo. No measured shift was compared for V.", "limits": "There is no silicon channel, gate metal or fixed charge, and the layer was put at the interface by hand. The potentials have no explicit long-range electrostatics. PET-MAD's energies favour large dipoles more than r²SCAN's do, so it probably exaggerates differences between layers. The slab's free faces can set its gap. The melt's height is fixed by an assumed volume for each oxide, which the added thickness mostly repeats.", "note": "This is one small glass. Its step scatters from glass to glass by 0.6 to 1.2 V, depending on the layer, so only the mean of many is a prediction. A state's shares are as the DFT code divides it among the atoms, and another division would give other shares.", "zero_of_the_shifts": "The blank only adds HfO₂ to HfO₂, which should shift nothing, yet its vacuum step lies 0.26 ± 0.05 V from that of the stack with no layer, for an unknown cause. So the zero of these shifts is unsure by about that much, and those from the blank were mostly more negative than the measured ones. This layer's mean shift is negative from the blank and positive from the stack with no layer, so the calculation doesn't show which way it moves a threshold.", "threshold_shift_of_all_cells_V": {"mean": -0.216, "standard_error": 0.086, "cells": 121, "mean_from_the_stack_with_no_layer": 0.033}, "r2SCAN": {"vacuum_step_hafnia_less_silica_eV": -2.043, "slab_gap_eV": 1.888, "highest_filled_state_shares": {"Si": 0.0, "O": 0.94, "Hf": 0.04, "V": 0.01, "Mo": 0.01}, "lowest_empty_state_shares": {"Si": 0.0, "O": 0.29, "Hf": 0.02, "V": 0.51, "Mo": 0.18}, "threshold_shift_V": 1.192, "largest_force_left_eV_per_angstrom": 0.906, "dopants": {"Mo": {"effective_coordination_number": 3.98, "oxygen_bond_angstrom": 1.79, "share_of_its_oxygens_on_Si": 0.17, "share_of_its_oxygens_on_Hf": 0.42}, "V": {"effective_coordination_number": 3.95, "oxygen_bond_angstrom": 1.744, "share_of_its_oxygens_on_Si": 0.0, "share_of_its_oxygens_on_Hf": 0.44}}, "Si_O_Si_bridges": 46, "oxygens_on_one_Si": 4, "O_O_bonds": 0}, "structure_from_the_learned_potentials": {"cell_angstrom": [10.5, 10.5, 31.0], "elements": "Si O Si O O O O O O Si O O O O Si Si O Si O Si O O O O Si O Si Si O O Si O O Si Si Si O O O Si O Si O O O Si Si Si Si O O O O O O O O O O O Si Si O O Si O O Si O O O O O O O Hf Hf O O Hf O O O Hf O O Hf O Hf O O Hf O Hf O O Hf Hf O O Hf O O Hf O O O O Hf Hf Hf O O O O O Hf O Hf O O O O O O O O Hf Hf O O O Hf Hf Hf O O O O O O Hf Hf O O O O V O O O O V O O O O O O Mo O O Mo O Mo O Mo O O Mo O Mo O O O", "tags": "0001010000110101000111100111100111110110010100100001100100011101111000111121211111212121212121111122121121212222111221222221121112212212122212221111111111111111111111111111111", "positions_angstrom": [[9.522, 5.212, 6.629], [1.116, 10.161, 7.84], [8.882, 2.516, 6.623], [1.888, 10.009, 12.142], [2.77, 6.05, 5.797], [10.255, 4.085, 18.462], [8.828, 3.955, 5.846], [6.67, 3.954, 9.195], [2.35, 8.626, 5.915], [1.227, 9.735, 6.25], [10.168, 8.571, 12.45], [9.297, 5.989, 12.628], [7.623, 1.512, 6.356], [4.388, 8.241, 10.326], [9.323, 7.994, 6.569], [3.498, 4.404, 9.339], [2.025, 3.406, 5.534], [4.542, 7.228, 9.08], [2.175, 1.933, 7.585], [2.864, 0.527, 11.356], [8.598, 0.676, 10.874], [0.783, 1.92, 9.738], [2.378, 2.031, 11.758], [5.944, 7.46, 8.261], [6.15, 8.318, 6.881], [4.379, 0.059, 11.696], [9.47, 7.446, 13.378], [10.147, 7.753, 9.671], [2.789, 0.334, 9.735], [8.635, 5.38, 7.997], [1.447, 2.0, 6.128], [6.491, 9.734, 10.298], [6.406, 2.062, 11.098], [6.862, 9.188, 13.582], [9.814, 5.123, 11.34], [1.376, 2.983, 10.876], [1.71, 0.561, 5.407], [4.34, 3.083, 9.73], [5.819, 8.515, 12.541], [3.375, 7.465, 6.365], [9.518, 6.581, 5.787], [7.597, 1.373, 11.964], [7.717, 8.217, 6.461], [4.361, 5.734, 9.668], [3.365, 7.484, 7.991], [2.111, 4.739, 6.511], [1.193, 8.585, 11.893], [8.258, 4.146, 8.972], [6.875, 0.624, 7.522], [3.033, 4.495, 7.806], [9.944, 7.774, 8.075], [7.211, 0.147, 12.974], [0.309, 3.878, 11.745], [5.924, 9.937, 6.974], [8.842, 2.826, 8.22], [8.831, 8.586, 10.156], [4.935, 7.755, 5.91], [0.576, 4.932, 7.009], [10.242, 9.147, 5.881], [1.004, 8.439, 10.268], [8.048, 9.97, 9.926], [5.876, 2.634, 9.679], [5.98, 1.523, 8.514], [10.287, 6.251, 10.266], [5.251, 9.269, 11.22], [8.695, 4.322, 10.504], [8.074, 8.132, 13.851], [1.67, 0.915, 8.738], [10.326, 1.927, 6.251], [8.086, 10.448, 8.367], [2.16, 4.229, 10.201], [1.978, 7.416, 12.727], [3.964, 8.253, 19.544], [7.602, 8.9, 17.357], [1.393, 4.657, 25.588], [3.396, 6.94, 18.062], [8.398, 6.102, 24.058], [10.221, 6.258, 16.871], [8.451, 9.005, 21.776], [10.196, 7.824, 21.448], [8.39, 1.318, 21.894], [1.37, 1.079, 21.945], [6.641, 2.267, 23.582], [10.356, 2.391, 21.481], [1.386, 2.214, 25.526], [4.754, 1.053, 21.794], [3.141, 3.51, 25.165], [1.303, 6.429, 21.928], [6.643, 3.517, 25.169], [8.393, 6.456, 21.85], [4.896, 9.908, 25.585], [2.932, 2.298, 21.297], [10.14, 7.509, 23.567], [3.261, 7.552, 21.445], [10.13, 9.455, 19.951], [6.923, 3.945, 20.37], [8.303, 10.43, 20.329], [4.971, 10.14, 20.112], [6.646, 10.236, 23.772], [8.398, 9.914, 25.583], [6.371, 2.377, 21.491], [3.146, 4.981, 23.773], [9.171, 4.103, 15.469], [6.687, 7.787, 21.497], [10.142, 10.236, 23.761], [9.696, 4.193, 21.015], [3.14, 2.26, 23.577], [1.617, 8.805, 21.145], [4.896, 0.851, 24.063], [10.146, 8.763, 25.151], [1.393, 0.848, 24.05], [10.134, 2.263, 23.571], [3.874, 3.007, 19.134], [10.175, 6.509, 19.908], [3.051, 5.932, 20.17], [8.394, 2.221, 25.534], [4.896, 6.099, 24.061], [6.611, 6.452, 19.973], [3.147, 8.762, 25.155], [6.656, 7.515, 23.576], [3.149, 7.508, 23.572], [3.148, 10.232, 23.764], [4.89, 4.66, 25.593], [5.212, 10.313, 17.907], [6.772, 9.128, 19.941], [1.395, 7.466, 25.52], [4.047, 3.76, 16.103], [1.1, 4.961, 20.317], [8.375, 5.38, 19.978], [8.405, 7.471, 25.533], [6.645, 4.987, 23.779], [8.012, 5.334, 17.963], [8.394, 0.855, 24.056], [1.395, 6.094, 24.054], [5.099, 5.066, 20.188], [4.888, 2.217, 25.538], [4.603, 5.331, 18.222], [4.901, 7.467, 25.531], [8.395, 4.665, 25.59], [10.144, 4.981, 23.769], [4.97, 6.316, 21.901], [6.651, 8.764, 25.161], [10.141, 3.511, 25.161], [1.396, 9.908, 25.575], [6.566, 1.076, 19.999], [10.14, 1.4, 14.583], [6.383, 5.053, 14.777], [0.046, 2.239, 18.313], [5.019, 7.696, 17.023], [7.521, 1.586, 15.489], [8.237, 2.527, 12.907], [6.083, 9.462, 15.001], [9.401, 4.928, 17.053], [2.471, 7.111, 16.131], [1.564, 4.95, 14.571], [4.648, 3.553, 21.504], [1.799, 2.65, 17.28], [2.071, 5.143, 18.086], [3.84, 6.186, 14.117], [3.128, 3.723, 17.672], [1.753, 8.442, 18.318], [9.531, 1.606, 19.677], [4.758, 4.662, 14.508], [4.699, 3.59, 13.204], [8.793, 2.409, 14.715], [0.102, 7.226, 14.541], [6.019, 9.158, 16.826], [0.886, 0.512, 18.323], [4.898, 8.89, 21.745], [1.89, 6.598, 14.51], [1.335, 2.792, 19.87], [1.481, 9.756, 19.408], [2.97, 0.315, 19.911], [9.6, 2.022, 17.056], [1.626, 3.771, 21.931]]}, "structure_after_r2SCAN": {"cell_angstrom": [10.5, 10.5, 31.0], "elements": "Si O Si O O O O O O Si O O O O Si Si O Si O Si O O O O Si O Si Si O O Si O O Si Si Si O O O Si O Si O O O Si Si Si Si O O O O O O O O O O O Si Si O O Si O O Si O O O O O O O Hf Hf O O Hf O O O Hf O O Hf O Hf O O Hf O Hf O O Hf Hf O O Hf O O Hf O O O O Hf Hf Hf O O O O O Hf O Hf O O O O O O O O Hf Hf O O O Hf Hf Hf O O O O O O Hf Hf O O O O V O O O O V O O O O O O Mo O O Mo O Mo O Mo O O Mo O Mo O O O", "tags": "0001010000110101000111100111100111110110010100100001100100011101111000111121211111212121212121111122121121212222111221222221121112212212122212221111111111111111111111111111111", "positions_angstrom": [[9.522, 5.212, 6.629], [1.116, 10.161, 7.84], [8.882, 2.516, 6.623], [1.937, 9.979, 12.116], [2.77, 6.05, 5.797], [10.289, 3.816, 18.232], [8.828, 3.955, 5.846], [6.67, 3.954, 9.195], [2.35, 8.626, 5.915], [1.227, 9.735, 6.25], [10.236, 8.542, 12.406], [9.327, 5.986, 12.622], [7.623, 1.512, 6.356], [4.394, 8.238, 10.334], [9.323, 7.994, 6.569], [3.502, 4.402, 9.335], [2.025, 3.406, 5.534], [4.542, 7.228, 9.08], [2.175, 1.933, 7.585], [2.899, 0.523, 11.341], [8.618, 0.632, 10.895], [0.783, 1.907, 9.743], [2.382, 2.015, 11.76], [5.944, 7.46, 8.261], [6.15, 8.318, 6.881], [4.409, 0.053, 11.695], [9.536, 7.439, 13.354], [10.159, 7.739, 9.659], [2.811, 0.348, 9.723], [8.635, 5.38, 7.997], [1.447, 2.0, 6.128], [6.516, 9.702, 10.314], [6.417, 2.014, 11.064], [6.889, 9.151, 13.591], [9.832, 5.112, 11.335], [1.382, 2.971, 10.874], [1.71, 0.561, 5.407], [4.341, 3.08, 9.723], [5.829, 8.491, 12.559], [3.375, 7.465, 6.365], [9.518, 6.581, 5.787], [7.591, 1.336, 11.95], [7.717, 8.217, 6.461], [4.358, 5.735, 9.672], [3.365, 7.484, 7.991], [2.111, 4.739, 6.511], [1.242, 8.571, 11.813], [8.258, 4.146, 8.972], [6.875, 0.624, 7.522], [3.033, 4.495, 7.806], [9.944, 7.774, 8.075], [7.181, 0.129, 12.998], [0.315, 3.862, 11.742], [5.924, 9.937, 6.974], [8.842, 2.826, 8.22], [8.847, 8.567, 10.158], [4.935, 7.755, 5.91], [0.576, 4.932, 7.009], [10.242, 9.147, 5.881], [1.032, 8.441, 10.201], [8.064, 9.95, 9.92], [5.877, 2.633, 9.671], [5.98, 1.523, 8.514], [10.319, 6.246, 10.269], [5.27, 9.253, 11.23], [8.706, 4.326, 10.499], [8.14, 8.131, 13.828], [1.67, 0.915, 8.738], [10.326, 1.927, 6.251], [8.086, 10.448, 8.367], [2.168, 4.218, 10.205], [2.043, 7.355, 12.578], [3.592, 7.921, 19.349], [7.6, 9.421, 17.559], [1.002, 4.24, 25.347], [3.302, 6.677, 17.768], [8.007, 5.685, 23.817], [9.909, 6.114, 16.758], [8.052, 8.573, 21.369], [9.821, 7.453, 21.202], [8.027, 0.893, 21.583], [0.98, 0.666, 21.721], [6.25, 1.849, 23.341], [9.947, 1.923, 21.236], [0.995, 1.796, 25.284], [4.388, 0.631, 21.609], [2.751, 3.092, 24.923], [0.948, 6.025, 21.7], [6.252, 3.099, 24.927], [7.995, 6.029, 21.65], [4.505, 9.49, 25.344], [2.565, 1.896, 21.092], [9.749, 7.092, 23.326], [2.864, 7.112, 21.194], [9.814, 9.091, 19.68], [6.539, 3.523, 20.161], [7.891, 9.982, 19.86], [4.542, 9.751, 19.987], [6.255, 9.819, 23.53], [8.008, 9.497, 25.341], [6.024, 1.943, 21.256], [2.755, 4.563, 23.532], [9.286, 3.915, 15.256], [6.285, 7.354, 21.247], [9.751, 9.818, 23.52], [9.322, 3.744, 20.752], [2.75, 1.842, 23.336], [1.253, 8.395, 20.895], [4.505, 0.434, 23.821], [9.755, 8.346, 24.91], [1.003, 0.43, 23.809], [9.744, 1.846, 23.33], [3.554, 2.893, 18.951], [9.782, 6.113, 19.72], [2.638, 5.543, 19.807], [8.003, 1.804, 25.293], [4.505, 5.681, 23.82], [6.231, 6.019, 19.738], [2.756, 8.344, 24.914], [6.265, 7.097, 23.335], [2.758, 7.09, 23.331], [2.757, 9.815, 23.523], [4.499, 4.242, 25.352], [4.816, 10.148, 17.684], [6.263, 8.682, 19.686], [1.004, 7.049, 25.279], [3.998, 3.374, 15.774], [0.718, 4.552, 20.16], [7.977, 4.964, 19.778], [8.014, 7.053, 25.292], [6.254, 4.57, 23.538], [7.866, 4.772, 17.777], [8.003, 0.438, 23.815], [1.004, 5.676, 23.813], [4.697, 4.588, 19.946], [4.498, 1.799, 25.297], [4.431, 5.033, 17.941], [4.51, 7.05, 25.29], [8.004, 4.247, 25.348], [9.754, 4.564, 23.527], [4.55, 5.872, 21.641], [6.26, 8.347, 24.92], [9.75, 3.093, 24.919], [1.006, 9.49, 25.334], [6.146, 0.657, 19.762], [9.614, 0.88, 14.59], [6.408, 4.787, 14.702], [-0.122, 1.879, 18.119], [5.254, 7.53, 17.13], [7.138, 1.753, 15.471], [8.199, 2.496, 12.901], [6.147, 9.337, 15.064], [9.338, 4.654, 16.882], [2.657, 7.183, 15.878], [1.569, 4.919, 14.413], [4.29, 3.112, 21.325], [1.684, 2.325, 17.102], [2.003, 4.965, 17.324], [3.913, 5.965, 13.956], [2.982, 3.483, 17.291], [1.432, 8.042, 18.072], [9.223, 1.22, 19.351], [4.798, 4.423, 14.322], [4.834, 3.477, 12.921], [8.59, 2.208, 14.73], [0.205, 7.22, 14.487], [5.997, 9.128, 16.888], [0.609, 0.135, 18.015], [4.483, 8.462, 21.575], [1.968, 6.549, 14.321], [1.0, 2.357, 19.68], [1.133, 9.356, 19.141], [2.596, -0.04, 19.713], [9.41, 1.892, 16.837], [1.237, 3.359, 21.73]]}, "run_times": ["melt and quench of 2 cells with the learned potential PET-MAD, 64 runs (175 atoms): 3,344 to 6,126 s each on 4 vCPUs (AMD EPYC, Intel Xeon).", "r²SCAN relaxation, 128 runs (175 atoms): 108 to 1,922 s each on 16 vCPUs (AMD EPYC, Intel Xeon).", "HSE06 single point, 3 runs (175 atoms): 608 to 1,364 s each on 16 vCPUs (AMD EPYC, Intel Xeon)."]}